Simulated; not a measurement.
{"formula": "YMg", "space_group": "Pm-3m", "property": "relaxed structure and ground state", "method": {"name": "optB86b-vdW", "program": "VASP 6.6.1", "in_general": "The crystal is relaxed with density functional theory in VASP, a plane-wave PAW code, using optB86b-vdW, a nonlocal van der Waals functional, with spin. DFT starts from a learned potential's guess (PET-MAD or PET-OMat) where that lies near the starting structure, and from the starting structure too where the guess goes far. A few collinear magnetic orders are tried wherever a moment survives, and the relaxation keeps the starting symmetry unless such an order lowers it. All this is at 0 K, for perfectly ordered crystals, without zero-point energy, spin–orbit coupling or a Hubbard U. VASP gives the energies, forces and stresses, and our own optimiser moves the atoms and the cell, with the stress corrected for the finite cutoff."}, "structure": {"cell": {"a": 3.774}, "sites": [["Y", "1a", 0, 0, 0], ["Mg", "1b", 0.5, 0.5, 0.5]], "relaxed_in": "optB86b-vdW", "starting_structure": "a measured one from the Crystallography Open Database", "before_relaxation": {"space_group": "Pm-3m", "cell": {"a": 3.797}, "sites": [["Y", "1a", 0, 0, 0], ["Mg", "1b", 0.5, 0.5, 0.5]]}}, "values": {"volume_Å3_per_atom": 26.88, "density_g_per_cm3": 3.5, "formation_energy_eV_per_atom": -0.105, "band_gap_eV": 0.0, "magnetic_order": "none"}, "measured": ["Measured at an unlisted temperature: a = 3.797 Å (Zanicchi et al., Journal of the Less-Common Metals 142, L31, 1988; COD 1539461). The relaxed volume is 1.8% smaller."], "notes_on_the_results": {"notes": ["Relaxed YMg: space group Pm-3m, 2 atoms in the primitive cell, 26.88 Å³ per atom, 3.50 g/cm³", "Neighbours: Y has 8 Mg at 3.27 Å and 6 Y at 3.77 Å. Mg has 8 Y at 3.27 Å [cube]. The shortest Mg–Mg distance is 3.77 Å.", "Formation energy: −0.105 eV per atom, from hcp Y (space group P6_3/mmc) and hcp Mg (space group P6_3/mmc).", "Magnetism: no moments. No lower state came from starting with parallel spins.", "Band gap (optB86b-vdW): none, so it is a metal. The density of states at the Fermi level, averaged over about 0.1 eV, is 1.47 per eV per atom."]}, "run_times": {"this_calculation": ["VASP, optB86b-vdW single point, 3 runs (2 atoms, light settings): from 11 s (686 k-points) to 22 s (5×5×5 k-mesh, spin-polarised) on 16 vCPUs, summing to 54 s.", "The learned potential PET-OMat, finite-difference Hessian to precondition DFT's relaxation, 2 runs (2 atoms): 4 to 5 s each on 4 vCPUs (AMD EPYC).", "VASP, optB86b-vdW relaxation, 2 runs (2 atoms, 3 steps): 40 s (2,048 k-points) and 42 s (864 k-points) on 16 vCPUs.", "VASP, optB86b-vdW single point with band energies (2 atoms, 864 k-points, bands at 85 k-points): 33 s on 16 vCPUs (AMD EPYC).", "Together these used 46 vCPU-minutes."]}}